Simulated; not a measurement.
{"formula": "ZnInGaTeSe3", "space_group": "P1", "property": "large polarons", "method": {"name": "r²SCAN+rVV10, by Fröhlich's model and Feynman's solution of it, from the band masses, the Born charges and the vibrations at Γ, with the response to a field in r²SCAN", "program": "dft", "known_error": "In our tests on six simple semiconductors and halides, the electrons' coupling lay within 20% of the value that follows from measurements in five (listed by Devreese, arXiv:cond-mat/0004497) and was half of it in CuCl (whose measured phonon we took from memory), and holes, edges of d or f bands and compounds of Pb, Bi or Po weren't tested."}, "notes": ["Spin–orbit coupling is left out. Where an edge is made of the levels of In or Te or Se, other than s levels, it can change that carrier's mass severalfold, and the other values change with the mass.", "Masses are in electron masses, at the polar phonons' energy from each band edge, and α is the Fröhlich coupling. The model leaves out short-range forces, which can trap a carrier whatever its α.", "The remaining notes are on the crystal's structure and ground state.", "The gap in r²SCAN+rVV10 is typically 20 to 30% too narrow, by our tests.", "With spin–orbit coupling a gap in r²SCAN+rVV10 is usually too narrow, so it needn't be nearer the real one than the gap without."], "values": {"electron_frohlich_coupling": 0.396, "electron_polaron_binding_meV": 10, "electron_polaron_mass_m_e": 0.17, "hole_frohlich_coupling": 0.762, "hole_polaron_binding_meV": 19, "hole_polaron_mass_m_e": 0.52, "mean_longitudinal_polar_phonon_meV": 25}, "structure": {"cell": {"a": 5.818, "b": 5.825, "c": 6.868, "alpha": 113.88, "beta": 113.8, "gamma": 91.31}, "sites": [["Zn", "1a", 0, 0, 0], ["In", "1a", 0.4862, 0.5177, 0.0031], ["Ga", "1a", 0.2585, 0.7765, 0.5142], ["Te", "1a", 0.8811, 0.3746, 0.2923], ["Se", "1a", 0.0983, 0.1192, 0.7326], ["Se", "1a", 0.3786, 0.9176, 0.2747], ["Se", "1a", 0.6223, 0.636, 0.7316]], "relaxed_in": "r²SCAN+rVV10", "starting_structure": "a calculated one from the Open Quantum Materials Database"}, "ground_state": {"method": "r²SCAN+rVV10", "program": "dft", "energy_above_hull_meV_per_atom": 19, "magnetic_order": "none"}, "notes_on_the_results": {"notes": ["ε∞ is 7.26 and ε₀ is 10.4, and 1/ε∞ − 1/ε₀, as a mean over directions, is 0.0418. The longitudinal polar modes that screen most lie between 10 and 32 meV. One mean stands for them only roughly.", "Electrons, at Γ: the conductivity mass is 0.16, and α uses ⟨√m⟩² = 0.16. Summed over the polar modes, α is 0.40, and with a mean phonon of 25 meV the length √(ħ/2mω) is 30.9 Å. The polaron is bound by 10.0 meV, and its mass is 0.17.", "Holes, at Γ: the conductivity mass is 0.42, and α uses ⟨√m⟩² = 0.57. Summed over the polar modes, α is 0.76, and with a mean phonon of 25 meV the length √(ħ/2mω) is 16.4 Å. The polaron is bound by 19.2 meV, and its mass is 0.52. With the band's anisotropy, the coupling adds to the polaron's mass, to first order, as α = 1.18 would in a round band. By direction and band, the masses run from about 0.12 to 3.2 or more, so one mass stands for them only roughly.", "Each band within 0.12 eV of an edge is calculated out to 0.4 Å⁻¹ from it, and interpolated smoothly between the calculated directions. The conductivity mass is from the carriers' mean squared speed in those bands, by Boltzmann's weights. Their kT is set to two fifths of the phonons' energy, so that a parabolic band's current would be carried at that energy.", "For the coupling and the range of masses, a band is taken as a parabola in each direction, which understates α and the polaron's mass where it flattens further out. Where it doesn't reach the phonons' energy, the parabola is fitted where it comes nearest to that, and is rough. In the coupling, a split-off band counts by its Boltzmann factor at 300 K, or is left out if it's over 0.04 eV away and flat in some direction. A polaron's mass is the conductivity mass times the factor that Feynman's whole solution gives for the ellipsoid that best fits its band."]}, "run_times": {"this_property": ["r²SCAN+rVV10 finite-difference Γ-point phonons with their ground state (7 atoms, 96 k-points): 1.9 min on 16 vCPUs (AMD EPYC).", "r²SCAN DFPT permittivity and Born charges with their ground state (7 atoms, 96 k-points, 294-point k-mesh for the density and further k-points of its own for the field's response): 1.9 min on 16 vCPUs (AMD EPYC).", "r²SCAN+rVV10 single point with band energies (7 atoms, 4×4×4 k-mesh, bands at 189 k-points): 10 s on 16 vCPUs (AMD EPYC).", "r²SCAN+rVV10 single point with band energies, 3 runs (7 atoms, 4×4×4 k-mesh, bands at 15 k-points): 13 to 15 s each on 4 vCPUs (AMD EPYC), summing to 43 s.", "r²SCAN+rVV10 single point with band energies (7 atoms, 4×4×4 k-mesh, bands at 190 k-points): 66 s on 4 vCPUs (Intel Xeon).", "Together these used 71 vCPU-minutes."]}}